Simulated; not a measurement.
{"formula": "MgHg2Se3", "space_group": "Imm2", "property": "point defect", "of": {"defect": "La on Hg's site"}, "method": {"name": "DD-RSH-CAM supercell at one k-point, with the atoms held where r²SCAN+rVV10 left them after a search in PBEsol, and corrected for its size", "program": "VASP 6.6.1, with our DFT code for the band gap and the permittivities, and pydefect 0.10.1 for the correction", "known_error": "Seventeen donors' levels were 0.19 eV from measured ones on average, but the six deeper than 0.1 eV were 0.4 off and the worst 1.7."}, "notes": ["Those differ slightly, which adds to the error of any difference between the runs, and can by itself fail a check.", "Charges from +1 to −1 were calculated, in a supercell of 48 atoms whose images lie 10.5 Å apart. There, at one mean-value k-point, away from Γ, VASP relaxed eleven defect structures with PBEsol, and then, with r²SCAN+rVV10, the best at each charge that the defect held. A relaxation stops, often at its first step in the second functional, once it is predicted to gain under 4 meV more in the first or 8 meV in the second, and that gain is counted. One that runs out of steps may have up to 50 meV left. The size correction (after Kumagai and Oba) uses a static permittivity of 14.3 to 16.9 by axis, from our DFT code's perturbation theory with r²SCAN. That functional gives this crystal a direct gap of only 0.53 eV, so the permittivity is a rough one, from a coarse k-mesh that avoids the points of high symmetry.", "VASP then ran DD-RSH-CAM on two of the defect's structures and on the perfect cell, with the atoms held. Those are the states that were stable in r²SCAN or might become so, with any other spin that lay lowest in PBEsol but that neither of the two could hold, and the hybrid hasn't tested any other charge. The valence-band top is the perfect cell's highest level, moved by r²SCAN's step from its k-point to the true top, and the gap of 1.3 eV is DD-RSH-CAM's by our DFT code. These values leave out spin–orbit coupling, which narrows the ground state's gap by 0.08 eV. DD-RSH-CAM's share of exact exchange falls from 100% at short range to 12% at long range, which is the inverse of the crystal's electronic permittivity, and is half way between at 0.4 Å.", "Only the nearest neighbours are listed, so longer bonds may be left out.", "A shallow level's depth isn't the hybrid's own, since the model takes its mass and permittivity from the study in r²SCAN."], "caution": "Some of these results are doubtful; see the notes after them.", "values": {"host_band_gap_eV": 1.33, "stable_charges": [1, 0], "transition_levels": [{"charges": "+1/0", "above_valence_band_eV": 1.33, "below_conduction_band_eV": 0.0, "kind": "shallow donor"}]}, "structure": {"cell": {"a": 4.314, "b": 12.865, "c": 6.041}, "sites": [["Mg", "2a", 0, 0, 0], ["Hg", "4d", 0, 0.3343, 0.0058], ["Se", "2b", 0, 0.5, 0.2712], ["Se", "4d", 0, 0.1619, 0.2479]], "relaxed_in": "r²SCAN+rVV10", "starting_structure": "a calculated one from the Alexandria database"}, "ground_state": {"method": "r²SCAN+rVV10", "program": "our DFT code", "energy_above_hull_meV_per_atom": 36, "magnetic_order": "none"}, "notes_on_the_results": {"notes": ["As the Fermi level rises through the gap, the defect's charge goes from +1 to 0. (+1/0) is shallow: no deeper state of its electron was found, and a hydrogen-like model with a calculated band mass of 0.091 free-electron masses binds it by under 0.01 eV. No negative state was found to be stable in the gap.", "Counting from the valence-band top, the study from r²SCAN+rVV10's energies, in HSE06's gap of 1.0 eV, has (+1/0) shallow, under 0.01 eV from the conduction-band bottom by a hydrogen-like model.", "At a charge of +1, it has 4 Se at 2.86 Å, where Hg had 4 Se at 2.66 Å.", "In DD-RSH-CAM some of the charge is in a band at a charge of 0, so that state is left out.", "Where La has a partly filled d or f shell, its levels are less sure, since its structures and spins come from semilocal functionals, and a hybrid too can misplace such a shell. At a charge of −1 the extra electrons spread widely from each of the search's usual starting structures that settled in PBEsol, whose conduction band lies too low. So four distorted starting structures were relaxed again at a k-point where that band lies 0.49 eV higher. The lowest structure that kept those electrons localised was relaxed in r²SCAN+rVV10 at the usual k-point, and kept them there too.", "These further numbers aren't settled. A state at a charge of 0 isn't counted, since some of the charge is in a band. If it is counted, then by DD-RSH-CAM's own states, at +1 and 0, (+1/0) lies 0.89 eV inside the conduction band. The energy of so spread an electron depends on the cell. At its one k-point, the perfect crystal's lowest empty level lies 1.21 eV above the conduction-band bottom, and the electron gains up to 0.20 eV by exchange with itself.", "The remaining notes are on the crystal's structure and ground state.", "In r²SCAN+rVV10, a gap as narrow as this crystal's is often half the real one, or less."]}, "run_times": {"this_property": ["Our DFT code, r²SCAN DFPT permittivity and Born charges with their ground state (6 atoms, 240 k-points, further k-points of its own for the field's response): 74 s on 16 vCPUs (Intel Xeon).", "Our DFT code, RPA@r²SCAN dielectric matrix at one q-point with its ground state (6 atoms, 9 k-points, 699 empty bands, 150 eV screening cutoff): 27 s on 16 vCPUs (AMD EPYC).", "Our DFT code, DD-RSH-CAM single point (6 atoms, 135 k-points): 44 s on 16 vCPUs (AMD EPYC).", "Our DFT code, r²SCAN single point, 2 runs (6 atoms): 7 s (72 k-points) and 12 s (240 k-points) on 4 vCPUs (Intel Xeon 6975P-C).", "Our DFT code, r²SCAN single point with band energies, 2 runs (6 atoms, 135 k-points): 13 s (bands at 4 k-points) and 34 s (bands at 136 k-points) on 4 vCPUs.", "Our DFT code, HSE06 single point (6 atoms, 135 k-points): 59 s on 16 vCPUs (AMD EPYC).", "Our DFT code, r²SCAN single point with band energies (6 atoms, 135 k-points, bands at 4 k-points): 7 s on 4 vCPUs (AMD EPYC).", "Our DFT code, r²SCAN DFPT permittivity and Born charges with their ground state (6 atoms, 48 k-points): 3.3 min on 4 vCPUs (Intel Xeon 6975P-C).", "Our DFT code, r²SCAN DFPT Γ-point phonons with their ground state (6 atoms, 48 k-points): 7.2 min on 4 vCPUs (AMD EPYC).", "pydefect, finite-size charge corrections, 12 runs: 2 to 3 s each on 4 vCPUs (AMD EPYC), summing to 31 s.", "Its runs, timed or not, include those on the perfect crystal, and the semilocal search for the defect's structures."]}}